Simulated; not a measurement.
{"formula": "Y8GaGe3Te4", "space_group": "R-3m", "property": "magnetic ground state among collinear orders", "method": {"name": "r²SCAN+rVV10", "program": "dft", "known_error": "On metals with no moment on V to Ni or in an f shell in our tests, it told rightly whether a magnet has a net moment or is an antiferromagnet in 4 of 7, gave moments to 7 of 18 that have no magnetic order, and made weak magnets' moments several times too large. Its competing phases and elements may have used any of our builds. Put on one zero, their energies agreed within 0.13 meV per atom in nine of ten, but about one magnetic run in fifty ended in another state."}, "notes": ["The moments are spins alone, and a site's is that within a sphere whose radius is about 0.4 of its atom's shortest bond.", "The values leave out spin–orbit coupling."], "caution": "Some of these results are doubtful; see the notes after them.", "structure": {"cell": {"a": 8.415, "c": 21.439}, "sites": [["Y", "6c", 0, 0, 0.2607], ["Y", "18h", 0.1658, 0.8342, 0.592], ["Ga", "3a", 0, 0, 0], ["Ge", "9e", 0.5, 0, 0], ["Te", "3b", 0, 0, 0.5], ["Te", "9d", 0.5, 0, 0.5]], "relaxed_in": "r²SCAN+rVV10", "starting_structure": "a calculated one from the Alexandria database"}, "values": {"magnetic_order": "ferromagnetic", "kind_of_order_is_decided_in_this_method": false, "net_moment_μB_per_formula_unit": 0.37, "magnetisation_T": 0.01, "site_moments_μB": {"Ga": 0.08}, "spin_polarisation_at_fermi_level_percent": -19, "list_of_orders": [{"order": "parallel spins", "energy_meV_per_magnetic_atom": 0}, {"order": "no moments", "energy_meV_per_magnetic_atom": 1.0}]}, "ground_state": {"method": "r²SCAN+rVV10", "program": "dft", "energy_above_hull_meV_per_atom": 48}, "notes_on_the_results": {"notes": ["By their coarse meshes of k-points, the list's energies can be several meV off.", "The polarisation is averaged over about 0.1 eV, and is negative since it favours the minority spin.", "The magnetic order is undecided, since the lowest states are too close to rank with confidence. One of them has no moments, and the values are for another. DFT often gives a metal weak moments that the real one lacks, so this one's may not be real.", "This is the lowest state found from five collinear starts. The list's distances and energies, per Ga, are from rougher runs with fewer k-points, on the structure relaxed from parallel spins. With the full k-points, and relaxed only where that promised a gain, the best other state lies 0.2 meV per Ga higher. Most of the moment lies outside the spheres of the atoms that count as magnetic, so these energies aren't couplings between those atoms' spins."]}}